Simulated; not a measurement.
{"formula": "BaGaIrO6", "space_group": "P312", "property": "refractive index and optical absorption", "method": {"name": "r²SCAN by independent particles, moved to HSE06's gap, without excitons, local fields, phonons or spin–orbit coupling", "program": "dft", "known_error": "We have no test on magnets, and in our tests on 54 other crystals with direct gaps over 1.2 eV, it missed the refractive index measured below the gap by 3% on average."}, "notes": ["Spin–orbit coupling, which is left out, may change the gap and this spectrum.", "The onsets share the error of HSE06's gap. In our one test on a magnet of a 4d or 5d metal HSE06's gap was about 2 eV wider than the measured one, and in 44 magnetic insulators of 3d metals it missed by 0.7 eV on average.", "The remaining notes are on the crystal's structure and ground state.", "With spin–orbit coupling a gap in r²SCAN is usually too narrow, so it needn't be nearer the real one than the gap without.", "The magnetic orders were compared without spin–orbit coupling, which is strong on Ir, and can change which is lowest.", "r²SCAN can choose the wrong magnetic order, or give one to a crystal that really has none."], "caution": "Some of these results are doubtful; see the notes after them.", "values": {"refractive_index_at_long_wavelengths": 2.55, "electronic_permittivity": 6.53, "refractive_index_at_589_nm": 2.72, "refractive_index_at_589_nm_by_polarisation": {"across c": 2.77, "along c": 2.63}, "birefringence_at_long_wavelengths": 0.323, "birefringence_at_589_nm": 0.345, "abbe_number": null, "onset_of_direct_absorption_at_1_per_μm_eV": 1.52, "onset_above_band_gap_eV": 0.0, "onset_of_direct_absorption_at_10_per_μm_eV": 1.56, "direct_absorption_at_589_nm_per_μm": 16, "efficiency_of_an_ideal_solar_cell_0.5_μm_thick_by_direct_absorption_percent": 31.9}, "structure": {"cell": {"a": 5.2, "c": 5.69}, "sites": [["Ba", "1a", 0, 0, 0], ["Ga", "1d", "1/3", "2/3", 0.5], ["Ir", "1f", "2/3", "1/3", 0.5], ["O", "6l", 0.3986, 0.0117, 0.6914]], "relaxed_in": "r²SCAN", "starting_structure": "a calculated one from the Alexandria database"}, "ground_state": {"method": "r²SCAN", "program": "dft", "energy_above_hull_meV_per_atom": 83, "magnetic_order": "antiferromagnetic", "kind_of_order_is_decided_in_this_method": false}, "notes_on_the_results": {"notes": ["Every transition is moved up by 1.09 eV, which makes the least direct gap 1.52 eV, as in HSE06. That is also its band gap.", "The transition across r²SCAN's least direct gap is forbidden or nearly so: its Kane energy 2|p|²/m is under 0.01 eV. No transition at that point up to 3.0 eV higher has a mean Kane energy of 1 eV. But absorption is strong just above that gap, so the transition across the least direct gap doesn't describe the edge.", "The polarisations' onsets lie close together: their spread, from where one reaches 1 per μm to where all do, is 0.01 eV.", "Up to 9 eV, the mean ε₂, smoothed by 0.1 eV, has peaks of 4.5 at 2.4 eV, 7.2 at 3.6 eV, 2.0 at 5.2 eV and 4.6 at 7.6 eV.", "Light of 589 nm lies above the direct gap, so the index there is the real part of a complex one, which we haven't tested and which can change fast with the wavelength. The mean index doesn't rise from 656 nm to 486, where it is 2.89 and 2.26, so it has no Abbe number.", "Sunlight (AM1.5G) offers 28.3 mA/cm² above the band gap of 1.52 eV, of which a film 500 nm thick on a mirror, with no reflection at its front, absorbs 28.3. With only the radiative loss of a perfect absorber with that gap, a film's efficiency would be 31.9%. That is as uncertain as the absorption near the edge.", "The shift exceeds the gap that it corrects, so the strength of the absorption near the edge is uncertain. Where that absorption is strong, the index is uncertain too, even at long wavelengths. In a magnet one shift for all transitions is crude, and those within an ion's own shell, which colour many such crystals, are missing. Its magnetic order, with its orbitals, has less symmetry than the given structure, and so adds to any difference between polarisations. Domains, or warmth, would average that part out. If p, d or f levels of Ir form a band edge, spin–orbit coupling mixes them, which can brighten a weak or forbidden transition, though not one that parity forbids.", "The order of its spins splits polarisations that the given structure makes alike, so the spread of the onsets is unsure, and the birefringence may owe something to that order.", "HSE06 can hold up moments and open a false gap in a compound of a 4d or 5d metal that is really a metal, as many ruthenates and molybdates are.", "The remaining notes are on the crystal's structure and ground state.", "The magnetic order is undecided, since the states that were compared may fill their orbitals differently.", "In its magnetic order, a distortion strains the crystal by up to 2.9% and shifts atoms by up to 0.10 Å, which is averaged out in the structure that is given.", "The ground state's band edges weren't searched for again with spin–orbit coupling, so its gap with that may be too wide.", "Without a U, the gap in r²SCAN of a compound with moments on an open d shell can be several times too narrow."]}, "run_times": {"this_property": ["HSE06 single point with band energies (36 atoms, 16 k-points, bands at 7 k-points, spin-polarised): 2.4 min on 32 vCPUs (AMD EPYC).", "r²SCAN single point with independent-particle optics, 2 runs (36 atoms, 75 k-points, spin-polarised): 2.5 min (1 k-point for the optics, 82 empty bands) and 59 min (152 empty bands, k·p interpolation between the k-points) on 16 vCPUs (AMD EPYC).", "Together these used 18 vCPU-hours."]}}